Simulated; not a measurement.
{"material": "NiAl(110) on TiC(110) (rock salt structure)", "family": "metal films on conducting carbides and nitrides", "design": {"metal": "NiAl(110)", "substrate": "TiC(110)"}, "interface": "NiAl(110) on TiC(110) (rock salt structure)", "metal_structure": "caesium chloride", "model": "A clean film on a clean face, at 0 K. It is strained to a common cell with at least six of its atoms to a layer, and never to a smaller one or a multiple of that, even where the two lattices match, so it usually meets the face at many different sites. The work of adhesion is the work to part them, or twice the metal's surface energy if that is less. The contact angle follows from it by the Young–Dupré equation.", "method": "r²SCAN+rVV10 with PAW at 450 eV, in the DFT code. The learned potential PET-MAD searched for the face's reconstruction and the film's placing, and DFT relaxed the lowest that it found, with the ceramic's lower half held and the film's outer layers rigid. There is no dipole correction. The ceramic's surface energy is that of the lowest reconstruction that PET-MAD found in short searches of the face's smallest cell and of larger ones, by r²SCAN+rVV10, with its own PAW datasets and a smooth cutoff centred on 390 eV. It was relaxed on the slab's top, and the underside's share was taken off, so that the value is for a slab with it on both faces. A longer search might lower it. Each material's crystal, the ceramic's surface energy, the metal's and an insulator's band edges were calculated once beforehand, and aren't among this design's timed runs. The crystals and edges are from the DFT code, and a surface energy whose method isn't given above is from the DFT code.", "check_against_measurements": {"summary": "The work of adhesion was compared with published wetting, mostly read at second hand (Samsonov 1980, Xiao 1996, Nicholas 1998, Frage 2002, and others). Nearly all is of liquid drops, whose works were divided by 0.78, the median ratio of the liquids' measured tensions to the calculated surface energies. Only six pairs on these crystals were scored, too few for a verdict. Changes between Ag, Cu, Co and Ni on TiN were 0.89 J/m² off, against 1.68 for predicting none. The one change of substrate was 2.7 J/m² off, against a single doubtful angle for Co on ZrN, so the least change is supported only for a change of metal. On TiN and TiC, Ag, Cu, Co and Sn came out 0.5 to 1.2 J/m² too high. Pairs that reacted in the laboratory or were disputed were left out, though some are allowed here, such as Co on TiC. The angle was not scored, and the height is unchecked. Those six are all on the rock salt structure. Two that were found later, Cu on Mo₂C and Ag on Ti₂SnC, were missed by 0.1 and 0.2 J/m². The second was calculated to wet fully, so its value is just twice silver's surface energy. The other structures are unchecked, as are films of Sb, Bi and compounds.", "properties": {"work of adhesion": {"bar": "missed, with an error in a change of 1.30 J/m² where at most 0.45 was allowed, on 4 independent changes where 8 were needed", "least_change_taken_as_resolved": "1.5 J/m²"}}}, "warnings": ["The film is perfectly ordered, and none of its elements is let gather at a face. Its contact angle is only formal."], "caution": "Some of these results are doubtful; see the notes after them.", "work_of_adhesion_J_per_m2": null, "work_to_part_J_per_m2": null, "work_to_part_before_sides_relax_J_per_m2": null, "work_to_part_by_PET_MAD_J_per_m2": null, "given_back_as_sides_relax_J_per_m2": null, "contact_angle_degrees": null, "metal_surface_energy_J_per_m2": 2.0, "ceramic_surface_energy_mean_of_both_faces_J_per_m2": 3.45, "first_layer_above_highest_ceramic_atom_angstrom": 1.62, "first_layer_to_nearest_ceramic_atom": {"Al–C": {"least_angstrom": 2.0, "mean_angstrom": 2.12, "film_atoms": 7, "film_atoms_near_the_least": 7, "near_means_within_angstrom": 0.35}, "Al–Ti": {"least_angstrom": 2.55, "mean_angstrom": 2.67, "film_atoms": 7, "film_atoms_near_the_least": 7, "near_means_within_angstrom": 0.35}, "Ni–C": {"least_angstrom": 1.91, "mean_angstrom": 2.54, "film_atoms": 7, "film_atoms_near_the_least": 3, "near_means_within_angstrom": 0.35}, "Ni–Ti": {"least_angstrom": 2.47, "mean_angstrom": 2.58, "film_atoms": 7, "film_atoms_near_the_least": 7, "near_means_within_angstrom": 0.35}}, "in_the_top_angstrom_of_a_cell_of_the_bare_face": "1 C and 1 Ti, for the reconstruction under the film", "area_angstrom2": 79.2, "film_principal_strains": [0.0455, -0.0625], "angle_as_laid_between_film_shortest_in_plane_bond_and_face_shortest_repeat_degrees": 32.2, "k_mesh": [3, 3, 1], "crystals": ["NiAl is indexed in Pm-3m, with a = 2.857 Å, as DFT relaxed it. It started from the Crystallography Open Database's entry 9008802, which PET-MAD relaxed first."], "structure_relaxed_by_PET_MAD": {"cell_angstrom": [[0.0, 8.642, 0.0], [-9.166, 0.0, 0.0], [0.0, 0.0, 26.77]], "elements": ["C", "C", "C", "C", "C", "C", "Ti", "Ti", "Ti", "Ti", "Ti", "Ti", "C", "C", "C", "C", "C", "C", "Ti", "Ti", "Ti", "Ti", "Ti", "Ti", "C", "C", "C", "C", "C", "C", "Ti", "Ti", "Ti", "Ti", "Ti", "Ti", "C", "C", "C", "C", "C", "C", "Ti", "Ti", "Ti", "Ti", "Ti", "Ti", "C", "C", "C", "C", "C", "C", "Ti", "Ti", "Ti", "Ti", "Ti", "Ti", "C", "C", "C", "C", "C", "C", "Ti", "Ti", "Ti", "Ti", "Ti", "Ti", "Al", "Al", "Al", "Al", "Al", "Al", "Al", "Ni", "Ni", "Ni", "Ni", "Ni", "Ni", "Ni", "Al", "Al", "Al", "Al", "Al", "Al", "Al", "Ni", "Ni", "Ni", "Ni", "Ni", "Ni", "Ni", "Al", "Al", "Al", "Al", "Al", "Al", "Al", "Ni", "Ni", "Ni", "Ni", "Ni", "Ni", "Ni", "Al", "Al", "Al", "Al", "Al", "Al", "Al", "Ni", "Ni", "Ni", "Ni", "Ni", "Ni", "Ni"], "positions_angstrom": [[-6.112, 2.162, 5.5], [-6.112, 6.483, 5.5], [-3.056, 2.162, 5.5], [-3.056, 6.483, 5.5], [-0.001, 2.162, 5.5], [-0.001, 6.483, 5.5], [-6.11, 8.641, 5.62], [-6.11, 4.32, 5.62], [-3.055, 8.641, 5.62], [-3.055, 4.32, 5.62], [-9.165, 8.641, 5.62], [-9.165, 4.32, 5.62], [-4.583, 0.0, 6.951], [-4.583, 4.321, 6.951], [-1.527, 0.0, 6.951], [-1.527, 4.321, 6.951], [-7.638, 0.0, 6.951], [-7.638, 4.321, 6.951], [-4.583, 2.16, 6.975], [-4.583, 6.481, 6.975], [-1.528, 2.16, 6.975], [-1.528, 6.481, 6.975], [-7.638, 2.16, 6.975], [-7.638, 6.481, 6.975], [-6.111, 2.16, 8.559], [-6.111, 6.481, 8.559], [-3.055, 2.16, 8.559], [-3.055, 6.481, 8.559], [0.0, 2.16, 8.559], [0.0, 6.481, 8.559], [-6.111, 0.0, 8.559], [-6.111, 4.321, 8.559], [-3.055, 0.0, 8.559], [-3.055, 4.321, 8.559], [0.0, 0.0, 8.559], [0.0, 4.321, 8.559], [-4.582, -0.001, 10.101], [-4.58, 4.317, 10.071], [-1.523, 0.007, 10.114], [-1.509, 4.325, 10.088], [-7.656, -0.003, 10.102], [-7.646, 4.31, 10.086], [-4.586, 2.153, 10.04], [-4.576, 6.486, 10.043], [-1.529, 2.157, 10.055], [-1.523, 6.502, 10.049], [-7.645, 2.148, 10.055], [-7.638, 6.484, 10.032], [-6.139, 2.136, 11.65], [-6.084, 6.45, 11.602], [-3.06, 2.178, 11.641], [-3.036, 6.5, 11.654], [-9.194, 2.16, 11.68], [-9.151, 6.494, 11.612], [-6.082, -0.026, 11.633], [-6.109, 4.287, 11.591], [-3.089, 0.012, 11.669], [-3.053, 4.356, 11.591], [-0.006, -0.001, 11.635], [-0.015, 4.329, 11.612], [-4.639, -0.012, 13.149], [-4.566, 4.292, 13.031], [-1.576, 0.078, 13.473], [-1.464, 4.431, 13.27], [-7.686, -0.135, 13.435], [-7.554, 4.251, 13.412], [-4.603, 2.22, 13.002], [-4.565, 6.379, 13.006], [-1.602, 2.255, 13.006], [-1.484, 6.539, 12.994], [-7.664, 2.077, 13.001], [-7.584, 6.431, 12.916], [-10.009, 9.853, 15.214], [-8.582, 7.2, 15.145], [-7.326, 11.856, 15.28], [-12.55, 8.978, 14.686], [-11.404, 5.049, 15.1], [-15.127, 8.088, 14.68], [-13.92, 12.824, 15.036], [-9.058, 13.489, 14.419], [-7.738, 9.498, 15.248], [-6.722, 5.599, 15.204], [-12.032, 11.289, 15.378], [-10.848, 7.534, 15.269], [-14.516, 10.424, 15.395], [-13.259, 6.585, 15.415], [-10.597, 12.121, 17.178], [-9.319, 8.457, 17.284], [-8.033, 13.495, 17.199], [-13.262, 10.93, 17.319], [-11.963, 7.215, 17.312], [-6.655, 9.735, 17.301], [-14.571, 6.006, 17.255], [-8.632, 10.924, 17.236], [-7.304, 7.328, 17.203], [-15.199, 12.284, 17.233], [-11.312, 9.637, 17.244], [-10.026, 5.962, 17.132], [-13.891, 8.484, 17.113], [-12.591, 13.334, 17.214], [-9.971, 10.323, 19.249], [-8.662, 6.62, 19.249], [-7.352, 11.558, 19.249], [-12.59, 9.089, 19.249], [-11.281, 5.385, 19.249], [-15.209, 7.854, 19.249], [-13.899, 12.792, 19.249], [-9.316, 12.792, 19.249], [-8.007, 9.089, 19.249], [-6.698, 5.385, 19.249], [-11.935, 11.558, 19.249], [-10.626, 7.854, 19.249], [-14.554, 10.324, 19.249], [-13.245, 6.62, 19.249], [-10.626, 12.175, 21.27], [-9.316, 8.472, 21.27], [-8.007, 13.41, 21.27], [-13.245, 10.941, 21.27], [-11.935, 7.237, 21.27], [-6.698, 9.706, 21.27], [-14.554, 6.003, 21.27], [-8.662, 10.941, 21.27], [-7.352, 7.237, 21.27], [-15.209, 12.175, 21.27], [-11.281, 9.706, 21.27], [-9.971, 6.003, 21.27], [-13.899, 8.472, 21.27], [-12.59, 13.41, 21.27]]}, "structure_relaxed_by_DFT": {"cell_angstrom": [[0.0, 8.642, 0.0], [-9.166, 0.0, 0.0], [0.0, 0.0, 26.77]], "elements": ["C", "C", "C", "C", "C", "C", "Ti", "Ti", "Ti", "Ti", "Ti", "Ti", "C", "C", "C", "C", "C", "C", "Ti", "Ti", "Ti", "Ti", "Ti", "Ti", "C", "C", "C", "C", "C", "C", "Ti", "Ti", "Ti", "Ti", "Ti", "Ti", "C", "C", "C", "C", "C", "C", "Ti", "Ti", "Ti", "Ti", "Ti", "Ti", "C", "C", "C", "C", "C", "C", "Ti", "Ti", "Ti", "Ti", "Ti", "Ti", "C", "C", "C", "C", "C", "C", "Ti", "Ti", "Ti", "Ti", "Ti", "Ti", "Al", "Al", "Al", "Al", "Al", "Al", "Al", "Ni", "Ni", "Ni", "Ni", "Ni", "Ni", "Ni", "Al", "Al", "Al", "Al", "Al", "Al", "Al", "Ni", "Ni", "Ni", "Ni", "Ni", "Ni", "Ni", "Al", "Al", "Al", "Al", "Al", "Al", "Al", "Ni", "Ni", "Ni", "Ni", "Ni", "Ni", "Ni", "Al", "Al", "Al", "Al", "Al", "Al", "Al", "Ni", "Ni", "Ni", "Ni", "Ni", "Ni", "Ni"], "positions_angstrom": [[-6.112, 2.162, 5.5], [-6.112, 6.483, 5.5], [-3.056, 2.162, 5.5], [-3.056, 6.483, 5.5], [-0.001, 2.162, 5.5], [-0.001, 6.483, 5.5], [-6.11, 8.641, 5.62], [-6.11, 4.32, 5.62], [-3.055, 8.641, 5.62], [-3.055, 4.32, 5.62], [-9.165, 8.641, 5.62], [-9.165, 4.32, 5.62], [-4.583, 0.0, 6.951], [-4.583, 4.321, 6.951], [-1.527, 0.0, 6.951], [-1.527, 4.321, 6.951], [-7.638, 0.0, 6.951], [-7.638, 4.321, 6.951], [-4.583, 2.16, 6.975], [-4.583, 6.481, 6.975], [-1.528, 2.16, 6.975], [-1.528, 6.481, 6.975], [-7.638, 2.16, 6.975], [-7.638, 6.481, 6.975], [-6.111, 2.16, 8.559], [-6.111, 6.481, 8.559], [-3.055, 2.16, 8.559], [-3.055, 6.481, 8.559], [0.0, 2.16, 8.559], [0.0, 6.481, 8.559], [-6.111, 0.0, 8.559], [-6.111, 4.321, 8.559], [-3.055, 0.0, 8.559], [-3.055, 4.321, 8.559], [0.0, 0.0, 8.559], [0.0, 4.321, 8.559], [-4.582, -0.002, 10.077], [-4.576, 4.318, 10.052], [-1.523, 0.008, 10.089], [-1.504, 4.326, 10.066], [-7.654, -0.001, 10.078], [-7.642, 4.31, 10.068], [-4.584, 2.157, 10.005], [-4.577, 6.479, 10.003], [-1.536, 2.16, 10.024], [-1.527, 6.5, 10.018], [-7.638, 2.148, 10.024], [-7.634, 6.479, 10.008], [-6.136, 2.138, 11.632], [-6.085, 6.451, 11.584], [-3.06, 2.178, 11.613], [-3.032, 6.498, 11.635], [-9.188, 2.16, 11.667], [-9.148, 6.498, 11.588], [-6.067, -0.024, 11.576], [-6.112, 4.286, 11.561], [-3.086, 0.016, 11.61], [-3.065, 4.351, 11.553], [-0.002, 0.001, 11.584], [-0.022, 4.329, 11.572], [-4.642, -0.011, 13.116], [-4.548, 4.288, 13.028], [-1.578, 0.091, 13.462], [-1.448, 4.445, 13.233], [-7.699, -0.15, 13.421], [-7.534, 4.25, 13.408], [-4.595, 2.209, 12.982], [-4.567, 6.401, 12.977], [-1.6, 2.265, 12.992], [-1.47, 6.542, 12.974], [-7.654, 2.068, 12.99], [-7.585, 6.435, 12.903], [-10.029, 9.878, 15.204], [-8.63, 7.18, 15.121], [-7.388, 11.831, 15.285], [-12.581, 8.989, 14.66], [-11.438, 5.003, 15.025], [-15.138, 8.079, 14.66], [-13.969, 12.809, 15.006], [-9.041, 13.476, 14.434], [-7.757, 9.473, 15.241], [-6.728, 5.599, 15.189], [-12.083, 11.278, 15.349], [-10.906, 7.54, 15.24], [-14.551, 10.411, 15.38], [-13.287, 6.578, 15.403], [-10.604, 12.109, 17.109], [-9.348, 8.434, 17.253], [-8.06, 13.513, 17.166], [-13.288, 10.925, 17.294], [-11.981, 7.205, 17.295], [-6.676, 9.737, 17.286], [-14.594, 6.004, 17.235], [-8.661, 10.898, 17.244], [-7.305, 7.355, 17.154], [-15.22, 12.285, 17.214], [-11.343, 9.623, 17.218], [-10.08, 5.916, 17.037], [-13.911, 8.48, 17.086], [-12.614, 13.32, 17.182], [-9.993, 10.319, 19.219], [-8.684, 6.615, 19.219], [-7.374, 11.554, 19.219], [-12.612, 9.084, 19.219], [-11.303, 5.381, 19.219], [-15.231, 7.85, 19.219], [-13.922, 12.788, 19.219], [-9.339, 12.788, 19.219], [-8.029, 9.084, 19.219], [-6.72, 5.381, 19.219], [-11.958, 11.554, 19.219], [-10.648, 7.85, 19.219], [-14.576, 10.319, 19.219], [-13.267, 6.615, 19.219], [-10.648, 12.171, 21.239], [-9.339, 8.467, 21.239], [-8.029, 13.405, 21.239], [-13.267, 10.936, 21.239], [-11.958, 7.233, 21.239], [-6.72, 9.702, 21.239], [-14.576, 5.998, 21.239], [-8.684, 10.936, 21.239], [-7.374, 7.233, 21.239], [-15.231, 12.171, 21.239], [-11.303, 9.702, 21.239], [-9.993, 5.998, 21.239], [-13.922, 8.467, 21.239], [-12.612, 13.405, 21.239]]}, "notes_on_the_results": {"warnings": ["The ceramic's top, from which the height is taken, is at its highest C, and 0.39 Å above the bare face's. Of the atoms in its outer 1 Å, 4 of 6 C have risen by 0.17 to 0.39 Å. The rest have kept their heights within 0.1 Å.", "The film wasn't laid on the reconstruction whose surface energy is given, but on a costlier one. On the lower one its height, its structure and any barrier could differ a good deal."], "why_null": "Values of work_of_adhesion_J_per_m2, work_to_part_J_per_m2, work_to_part_before_sides_relax_J_per_m2, work_to_part_by_PET_MAD_J_per_m2, given_back_as_sides_relax_J_per_m2 and contact_angle_degrees that aren't known to be sound are left out."}, "run_times": ["search of a film's placings with PET-MAD (128 atoms): 128 s on 16 vCPUs (AMD EPYC).", "r²SCAN+rVV10 relaxation of a slab, 5 runs (56 to 128 atoms): 52 to 354 s each on 16 vCPUs (AMD EPYC, Intel Xeon)."]}